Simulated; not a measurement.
{"formula": "Be2Si2As3P", "space_group": "C2", "property": "point defect", "of": {"defect": "C on P's site"}, "method": {"name": "HSE06 supercell at one k-point, with the atoms held where r²SCAN left them after a search in PBEsol, and corrected for its size", "program": "VASP 6.6.1, with our DFT code for the band gap and the permittivities, and pydefect 0.10.1 for the correction", "known_error": "Only two deep acceptors' levels were checked, which were 0.06 and 0.13 eV deeper than measured."}, "notes": ["Charges from +1 to −1 were calculated, in a supercell of 48 atoms whose images lie 9.9 Å apart. There, at one mean-value k-point, away from Γ, VASP relaxed ten defect structures with PBEsol, and then, with r²SCAN, the best at each charge that the defect held. A relaxation stops, often at its first step in the second functional, once it is predicted to gain under 4 meV more in the first or 8 meV in the second, and that gain is counted. One that runs out of steps may have up to 50 meV left. The size correction (after Kumagai and Oba) uses a static permittivity of 10.3 to 10.7 by axis.", "Only the nearest neighbours are listed, so longer bonds may be left out.", "A shallow level's depth isn't the hybrid's own, since the model takes its mass and permittivity from the study in r²SCAN.", "The remaining notes are on the crystal's structure and ground state.", "The gap in r²SCAN is typically 20 to 30% too narrow, by our tests."], "caution": "Some of these results are doubtful; see the notes after them.", "values": {"host_band_gap_eV": 1.6, "stable_charges": [0, -1], "transition_levels": [{"charges": "0/-1", "above_valence_band_eV": 0.05, "below_conduction_band_eV": 1.56, "kind": "shallow acceptor"}]}, "structure": {"cell": {"a": 11.766, "b": 5.283, "c": 5.275, "beta": 116.52}, "sites": [["Be", "4c", 0.1219, 0, 0.8638], ["Si", "4c", 0.1232, 0.5138, 0.379], ["As", "2a", 0, 0.2419, 0], ["As", "4c", 0.25, 0.2577, 0.7682], ["P", "2b", 0, 0.7697, 0.5]], "relaxed_in": "r²SCAN", "starting_structure": "a calculated one from the Open Quantum Materials Database"}, "ground_state": {"method": "r²SCAN", "program": "our DFT code", "energy_above_hull_meV_per_atom": 4, "magnetic_order": "none"}, "notes_on_the_results": {"notes": ["VASP then ran HSE06 on two of the defect's structures and on the perfect cell, with the atoms held. Those are the states that were stable in r²SCAN or might become so, and the hybrid hasn't tested any other charge. The valence-band top is the perfect cell's highest level, moved by r²SCAN's step from its k-point to the true top, and the gap of 1.6 eV is HSE06's by our DFT code.", "As the Fermi level rises through the gap, the defect's charge goes from 0 to −1. (0/−1) is shallow: no deeper state of its hole was found, and a hydrogen-like model with a calculated band mass of 0.37 free-electron masses binds it by roughly 0.047 eV. No positive state was found to be stable in the gap.", "Counting from the valence-band top, the study from r²SCAN's energies, in the same gap, has (0/−1) shallow, about 0.047 eV from the valence-band top by a hydrogen-like model.", "At a charge of −1, it has 2 Be at 1.86 Å and 2 Si at 1.87 Å, where P had 2 Be at 2.18 Å and 2 Si at 2.27 Å.", "In HSE06 some of the charge is in a band at a charge of 0, so that state is left out.", "These further numbers aren't settled. A state at a charge of 0 isn't counted, since some of the charge is in a band. If it is counted, then by HSE06's own states, at 0 and −1, (0/−1) lies 0.30 eV above the valence-band top. The energy of so spread a hole depends on the cell. At its one k-point, the perfect crystal's highest filled level lies 0.12 eV below the valence-band top, and the hole gains up to 0.15 eV by exchange with itself."]}, "run_times": {"this_property": ["Our DFT code, r²SCAN single point (8 atoms, 60 k-points): 9 s on 4 vCPUs (AMD EPYC).", "Our DFT code, HSE06 single point with band energies, 2 runs (8 atoms, 5×5×5 k-mesh, bands at 1 k-point): 63 to 67 s each on 16 vCPUs (AMD EPYC).", "Our DFT code, r²SCAN single point with band energies (8 atoms, 128 k-points, bands at 4 k-points): 13 s on 4 vCPUs (AMD EPYC).", "Our DFT code, r²SCAN DFPT Γ-point phonons, permittivity and Born charges with their ground state (8 atoms, 147 k-points, 9×9×9 k-mesh for the density and further k-points of its own for the field's response): 96 s on 16 vCPUs (AMD EPYC).", "pydefect, finite-size charge corrections, 10 runs: 2 to 4 s each on 4 vCPUs, summing to 24 s.", "Its runs, timed or not, include those on the perfect crystal, and the semilocal search for the defect's structures."]}}